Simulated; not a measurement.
{"material": "amorphous SiO₂/largely crystalline HfO₂ with an oxide layer of 50% Dy and 50% Nb", "family": "dipole layers between amorphous silica and largely crystalline hafnia", "design": {"dopant": "Dy", "codopant": "Nb", "share": 50}, "added_cations_1e14_per_cm2": {"Dy": 3.63, "Nb": 3.63}, "method": "Learned potentials made this structure. NEP89 quenched the two films, and PET-MAD relaxed them, and then, with every mass set to 25 u, melted the middle of the stack at 5000 K, held it at 3200 K for 4.5 ps, cooled it to 1400 K in 9 ps and then to 100 K, and relaxed it. r²SCAN in our DFT code at 500 eV (PAW, Γ point, dipole correction) then relaxed it for up to 12 steps, towards 0.12 eV/Å. Atoms tagged 0 stayed where the potentials put them, and those tagged 2 moved as one body. The undoped stacks' and crystalline oxides' values were calculated beforehand in our DFT code, with the same PAW files. A threshold shift is the vacuum step of a blank, which is the same stack with a layer of HfO₂, less this stack's. The learned potential is poor for open 4f shells, so it melted Y in place of Dy, and only the DFT relaxation tells the two apart. There Dy is trivalent, with its 4f electrons held in the core, so their levels are left out of the gap.", "check_against_measurements": "This method missed its check: for six elements, differences between mean shifts were 0.32 V off, where 0.25 was allowed and predicting no change gives 0.44. That supports a large change's direction, and not its size. The other quantities are unchecked. Measured with Dy alone, in other stacks: about −0.25 V from a 1 nm cap, of which an unknown share reached the interface (Van Elshocht et al., Journal of Vacuum Science and Technology B 27, 209, 2009). No measured shift was compared for Nb.", "limits": "There is no silicon channel, gate metal or fixed charge, and the layer was put at the interface by hand. The potentials have no explicit long-range electrostatics. PET-MAD's energies favour large dipoles more than r²SCAN's do, so it probably exaggerates differences between layers. The slab's free faces can set its gap. The melt's height is fixed by an assumed volume for each oxide, which the added thickness mostly repeats.", "note": "This is one small glass. Its step scatters from glass to glass by 0.6 to 1.2 V, depending on the layer, so only the mean of many is a prediction. A state's shares are as our DFT code divides it among the atoms, and another division would give other shares.", "caution": "Some of these results are doubtful; see the notes after them.", "zero_of_the_shifts": "The blank only adds HfO₂ to HfO₂, which should shift nothing, yet its vacuum step lies 0.26 ± 0.05 V from that of the stack with no layer, for an unknown cause. So the zero of these shifts is unsure by about that much, and those from the blank were mostly more negative than the measured ones.", "threshold_shift_of_all_cells_V": {"mean": -0.308, "standard_error": 0.074, "cells": 126, "mean_from_the_stack_with_no_layer": -0.041}, "r2SCAN": {"vacuum_step_hafnia_less_silica_eV": -1.318, "slab_gap_eV": 3.533, "highest_filled_state_shares": {"O": 0.94, "Si": 0.0, "Hf": 0.05, "Nb": 0.0, "Dy": 0.0}, "lowest_empty_state_shares": {"O": 0.32, "Si": 0.0, "Hf": 0.07, "Nb": 0.61, "Dy": 0.01}, "threshold_shift_V": 0.434, "largest_force_left_eV_per_angstrom": 0.033, "dopants": {"Dy": {"effective_coordination_number": 5.14, "oxygen_bond_angstrom": 2.237, "share_of_its_oxygens_on_Si": 0.26, "share_of_its_oxygens_on_Hf": 0.68}, "Nb": {"effective_coordination_number": 4.58, "oxygen_bond_angstrom": 1.918, "share_of_its_oxygens_on_Si": 0.25, "share_of_its_oxygens_on_Hf": 0.75}}, "Si_O_Si_bridges": 43, "oxygens_on_one_Si": 11, "O_O_bonds": 0}, "structure_from_the_learned_potentials": {"cell_angstrom": [10.5, 10.5, 29.0], "elements": "O Si O O O O Si O O O Si O O Si O O Si Si Si O O Si O O O Si Si O Si O O O Si O O Si Si O O Si O Si O Si O O O O Si Si O O Si O O Si O O Si O O O O O O O Si O O O Si O O O Hf O O O O O Hf O O Hf O O Hf O O O Hf O O O Hf O O O Hf O Hf O O O O O O O O O O O Hf O O Hf Hf Hf O O Hf O O Hf Hf Hf Hf Hf Hf Hf O O O Hf Hf Hf O O O O O O Hf O Nb O Dy O Nb O O O O O O Dy Dy O O Dy O O O O Nb Nb O O", "tags": "010010001011001101110100101100110100100110001000000100100001011101101111112212221112112212212112212111222112122222112122222121222111111121111212111111111111111111111111", "positions_angstrom": [[7.891, 5.193, 6.153], [9.366, 1.743, 10.195], [6.822, 0.282, 7.882], [1.609, 0.13, 7.833], [1.662, 1.849, 10.14], [0.536, 1.276, 5.712], [8.693, 3.921, 6.817], [8.406, 7.182, 7.854], [2.996, 8.104, 11.815], [0.491, 7.145, 7.746], [8.974, 4.61, 9.922], [7.812, 1.778, 9.713], [2.058, 3.404, 5.203], [9.74, 7.282, 8.793], [9.812, 6.037, 9.926], [6.892, 8.649, 9.701], [4.563, 2.6, 8.091], [0.166, 8.3, 13.926], [8.601, 3.793, 15.78], [7.474, 4.831, 10.405], [5.439, 8.671, 7.586], [9.477, 9.321, 11.235], [3.94, 5.146, 5.064], [1.858, 6.798, 5.473], [0.943, 9.465, 14.661], [4.308, 0.776, 5.763], [6.083, 5.399, 10.984], [0.012, 8.617, 12.286], [6.03, 9.64, 8.736], [7.02, 7.79, 5.68], [5.298, 9.115, 11.806], [2.91, 10.392, 10.867], [7.302, 1.797, 8.149], [9.77, 8.613, 9.766], [4.41, 7.724, 5.318], [0.564, 7.515, 6.15], [6.66, 8.4, 11.297], [9.622, 7.086, 5.522], [4.414, 2.258, 5.014], [3.162, 1.512, 10.709], [9.605, 0.46, 11.183], [1.221, 1.483, 8.635], [6.127, 2.892, 8.189], [3.434, 6.524, 5.8], [6.745, 8.987, 15.785], [3.928, 3.719, 7.137], [5.436, 10.142, 5.405], [4.317, 1.161, 7.354], [8.194, 6.815, 6.274], [3.628, 3.622, 5.548], [8.135, 2.38, 6.865], [2.985, 5.554, 12.895], [0.884, 2.815, 6.132], [3.536, 6.479, 7.41], [10.108, 1.404, 8.804], [1.424, 10.497, 6.211], [8.848, 4.271, 8.378], [2.868, 0.084, 5.475], [5.616, 8.594, 5.969], [1.132, 6.954, 13.738], [0.703, 9.109, 5.892], [6.477, 6.831, 11.668], [8.164, 8.982, 18.304], [4.969, 10.327, 9.697], [10.112, 3.799, 6.044], [4.004, 2.398, 9.586], [3.742, 6.536, 9.078], [1.507, 2.741, 7.648], [4.989, 5.649, 9.753], [8.036, 8.977, 11.909], [4.05, 9.26, 10.695], [3.935, 8.07, 9.555], [4.634, 6.425, 18.137], [6.45, 3.46, 19.815], [10.031, 0.733, 22.456], [8.283, 10.117, 22.17], [8.292, 0.959, 18.478], [6.531, 9.795, 23.981], [8.282, 7.394, 21.978], [8.278, 2.144, 21.97], [2.941, 5.011, 18.457], [10.016, 6.31, 20.276], [3.306, 1.116, 16.072], [4.78, 8.648, 23.559], [6.633, 6.292, 20.212], [6.442, 8.835, 20.135], [1.279, 8.649, 23.562], [1.279, 4.871, 22.172], [3.043, 3.534, 19.95], [4.78, 10.118, 22.167], [8.28, 3.395, 23.556], [8.966, 3.983, 19.26], [8.281, 4.869, 22.17], [6.466, 0.954, 16.554], [8.202, 7.621, 19.908], [3.031, 2.102, 23.926], [3.035, 7.354, 23.934], [6.789, 6.527, 16.369], [6.53, 5.982, 22.461], [6.505, 0.98, 20.371], [4.8, 2.186, 16.521], [9.974, 9.011, 20.164], [4.778, 4.87, 22.171], [6.527, 7.354, 23.929], [6.529, 2.103, 23.924], [3.033, 6.228, 20.242], [8.998, 2.203, 15.674], [4.776, 7.395, 21.974], [2.938, 8.749, 19.808], [4.778, 2.144, 21.97], [10.026, 2.101, 23.929], [1.28, 10.119, 22.169], [3.03, 0.733, 22.455], [1.277, 7.397, 21.98], [9.36, 7.754, 14.72], [8.12, 2.326, 19.944], [8.282, 8.647, 23.56], [8.349, 7.963, 16.415], [3.029, 9.795, 23.982], [1.276, 2.146, 21.972], [4.779, 3.395, 23.556], [10.032, 9.794, 23.985], [10.027, 7.352, 23.938], [1.252, 7.75, 19.809], [10.03, 5.985, 22.464], [1.461, 2.115, 19.82], [1.278, 3.397, 23.558], [6.532, 0.732, 22.454], [3.029, 5.985, 22.463], [6.445, 10.304, 18.669], [4.72, 6.559, 14.76], [0.595, 8.857, 17.976], [10.053, 1.208, 20.293], [2.772, 6.374, 14.972], [4.64, 7.741, 19.8], [4.703, 2.408, 19.877], [6.529, 4.543, 23.984], [9.755, 4.616, 16.624], [4.903, 1.146, 18.389], [1.244, 6.339, 18.318], [3.119, 8.079, 16.026], [10.029, 4.542, 23.986], [5.177, 7.798, 16.39], [3.028, 4.543, 23.986], [10.159, 5.156, 18.406], [5.058, 8.95, 18.046], [1.957, 9.98, 16.452], [5.283, 3.058, 14.726], [7.935, 0.647, 15.47], [8.314, 4.435, 14.345], [7.283, 0.835, 13.775], [1.054, 3.816, 18.64], [2.663, 5.104, 16.391], [2.423, 6.076, 10.006], [7.18, 3.85, 16.599], [5.679, 2.228, 12.802], [6.542, 5.086, 18.28], [4.552, 3.704, 17.914], [8.641, 6.543, 18.122], [6.272, 5.032, 14.503], [9.215, 9.977, 16.305], [3.029, 1.044, 20.361], [9.651, 3.308, 10.689], [3.75, 1.974, 12.107], [2.042, 6.63, 11.828], [9.925, 10.237, 18.652], [5.765, 4.4, 12.234], [0.928, 0.883, 18.199]]}, "structure_after_r2SCAN": {"cell_angstrom": [10.5, 10.5, 29.0], "elements": "O Si O O O O Si O O O Si O O Si O O Si Si Si O O Si O O O Si Si O Si O O O Si O O Si Si O O Si O Si O Si O O O O Si Si O O Si O O Si O O Si O O O O O O O Si O O O Si O O O Hf O O O O O Hf O O Hf O O Hf O O O Hf O O O Hf O O O Hf O Hf O O O O O O O O O O O Hf O O Hf Hf Hf O O Hf O O Hf Hf Hf Hf Hf Hf Hf O O O Hf Hf Hf O O O O O O Hf O Nb O Dy O Nb O O O O O O Dy Dy O O Dy O O O O Nb Nb O O", "tags": "010010001011001101110100101100110100100110001000000100100001011101101111112212221112112212212112212111222112122222112122222121222111111121111212111111111111111111111111", "positions_angstrom": [[7.891, 5.193, 6.153], [9.363, 1.795, 10.169], [6.822, 0.282, 7.882], [1.609, 0.13, 7.833], [1.626, 1.893, 10.132], [0.536, 1.276, 5.712], [8.693, 3.921, 6.817], [8.406, 7.182, 7.854], [3.003, 8.191, 11.752], [0.491, 7.145, 7.746], [8.983, 4.653, 9.91], [7.807, 1.804, 9.708], [2.058, 3.404, 5.203], [9.74, 7.282, 8.793], [9.846, 6.068, 9.937], [6.887, 8.645, 9.695], [4.563, 2.6, 8.091], [0.198, 8.586, 13.706], [8.61, 4.312, 15.344], [7.482, 4.953, 10.331], [5.439, 8.671, 7.586], [9.485, 9.387, 11.103], [3.94, 5.146, 5.064], [1.858, 6.798, 5.473], [0.931, 9.848, 14.295], [4.308, 0.776, 5.763], [6.089, 5.555, 10.843], [0.107, 8.655, 12.031], [6.03, 9.64, 8.736], [7.02, 7.79, 5.68], [5.311, 9.165, 11.81], [2.932, 10.469, 10.861], [7.302, 1.797, 8.149], [9.728, 8.678, 9.644], [4.41, 7.724, 5.318], [0.564, 7.515, 6.15], [6.682, 8.478, 11.3], [9.622, 7.086, 5.522], [4.414, 2.258, 5.014], [3.11, 1.589, 10.729], [9.634, 0.51, 11.132], [1.221, 1.483, 8.635], [6.127, 2.892, 8.189], [3.434, 6.524, 5.8], [6.73, 9.525, 15.303], [3.928, 3.719, 7.137], [5.436, 10.142, 5.405], [4.317, 1.161, 7.354], [8.194, 6.815, 6.274], [3.628, 3.622, 5.548], [8.135, 2.38, 6.865], [2.787, 5.674, 12.765], [0.884, 2.815, 6.132], [3.536, 6.479, 7.41], [10.099, 1.443, 8.777], [1.424, 10.497, 6.211], [8.848, 4.271, 8.378], [2.868, 0.084, 5.475], [5.616, 8.594, 5.969], [1.093, 7.209, 13.671], [0.703, 9.109, 5.892], [6.509, 6.904, 11.685], [8.057, 9.526, 17.901], [5.01, 10.368, 9.709], [10.112, 3.799, 6.044], [4.005, 2.423, 9.597], [3.723, 6.648, 9.038], [1.507, 2.741, 7.648], [5.026, 5.816, 9.634], [8.082, 9.049, 11.858], [4.053, 9.319, 10.694], [3.917, 8.182, 9.502], [4.557, 6.907, 17.745], [6.374, 4.022, 19.428], [9.942, 1.362, 22.025], [8.194, 10.746, 21.738], [8.206, 1.51, 18.041], [6.442, 10.424, 23.55], [8.193, 8.022, 21.546], [8.19, 2.772, 21.538], [2.898, 5.532, 18.115], [9.944, 6.886, 19.847], [3.233, 1.526, 15.672], [4.691, 9.276, 23.127], [6.555, 6.874, 19.776], [6.343, 9.411, 19.736], [1.191, 9.278, 23.131], [1.19, 5.5, 21.74], [2.974, 4.085, 19.571], [4.691, 10.747, 21.735], [8.191, 4.023, 23.124], [8.804, 4.568, 18.766], [8.192, 5.497, 21.738], [6.374, 1.458, 16.158], [8.115, 8.183, 19.486], [2.942, 2.731, 23.494], [2.946, 7.982, 23.503], [6.739, 7.079, 16.001], [6.441, 6.611, 22.029], [6.435, 1.56, 19.94], [4.672, 2.642, 16.158], [9.89, 9.61, 19.736], [4.689, 5.499, 21.739], [6.438, 7.983, 23.498], [6.44, 2.731, 23.492], [2.94, 6.831, 19.847], [8.933, 2.706, 15.29], [4.688, 8.024, 21.543], [2.856, 9.307, 19.232], [4.689, 2.773, 21.538], [9.938, 2.73, 23.497], [1.191, 10.748, 21.738], [2.941, 1.362, 22.023], [1.188, 8.025, 21.548], [9.333, 8.158, 14.436], [8.046, 2.895, 19.507], [8.193, 9.276, 23.129], [8.289, 8.486, 16.058], [2.94, 10.424, 23.551], [1.188, 2.775, 21.541], [4.69, 4.023, 23.124], [9.943, 10.422, 23.554], [9.939, 7.98, 23.506], [1.174, 8.312, 19.355], [9.941, 6.613, 22.032], [1.375, 2.658, 19.407], [1.19, 4.026, 23.126], [6.443, 1.36, 22.023], [2.94, 6.614, 22.031], [6.364, 10.842, 18.263], [4.692, 6.916, 14.42], [0.465, 9.339, 17.548], [9.961, 1.802, 19.857], [2.768, 6.669, 14.731], [4.564, 8.286, 19.339], [4.64, 2.956, 19.445], [6.44, 5.172, 23.552], [9.764, 5.134, 16.197], [4.789, 1.62, 17.999], [1.198, 6.863, 17.886], [3.075, 8.468, 15.668], [9.94, 5.171, 23.554], [5.157, 8.325, 15.899], [2.939, 5.172, 23.554], [10.091, 5.707, 17.976], [5.055, 9.429, 17.579], [1.933, 10.366, 16.087], [5.282, 3.456, 14.414], [7.878, 1.136, 15.116], [8.347, 4.939, 13.899], [7.308, 1.238, 13.393], [0.939, 4.358, 18.318], [2.613, 5.372, 16.102], [2.401, 6.202, 9.936], [7.182, 4.437, 16.141], [5.598, 2.475, 12.564], [6.489, 5.602, 17.865], [4.527, 4.185, 17.563], [8.596, 7.098, 17.708], [6.261, 5.425, 14.111], [9.195, 10.506, 15.949], [2.945, 1.606, 19.938], [9.618, 3.349, 10.689], [3.603, 2.104, 12.134], [1.907, 6.805, 11.705], [9.843, 10.798, 18.206], [5.636, 4.566, 12.018], [0.869, 1.38, 17.788]]}, "notes_on_the_results": {"known_limit": "Where our DFT code holds a lanthanide's 4f shell in the core, it uses pslibrary's PAW files with an added f projector. That projector was set by agreement with VASP, so a repeat in VASP isn't wholly independent. "}, "run_times": ["melt and quench of 2 cells with the learned potential PET-MAD, 64 runs (168 atoms): 1,987 to 5,715 s each on 4 vCPUs (AMD EPYC, Intel Xeon).", "r²SCAN relaxation in our DFT code, 127 runs (168 atoms): 121 to 622 s each on 16 vCPUs (AMD EPYC, Intel Xeon).", "HSE06 single point in our DFT code, 4 runs (168 atoms): 424 to 1,151 s each on 16 vCPUs (AMD EPYC, Intel Xeon)."]}